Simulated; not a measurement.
{"formula": "Ra2ScO3F", "space_group": "I4mm", "property": "relaxed structure and formation energy", "method": {"name": "r²SCAN", "program": "dft", "known_error": "On oxides and halides in our tests, it missed measured formation enthalpies by 0.07 eV per atom and volumes by 1% on average."}, "notes": ["A learned potential took the relaxation's first steps, and DFT finished it. No distortion of lower symmetry was looked for, except any that an order of spins or orbitals brings, so the crystal may be unstable against one.", "The values with spin–orbit coupling rest on a further run, with no atom moved. All the others leave it out.", "The hull is built from a list of measured and predicted phases of these elements, in the same method. Most of those were relaxed by a learned potential and then loosely by DFT, which in a few left the potential's cell as it was.", "In our tests the cohesive energies of 22 transition metals missed by 0.4 eV per atom on average, and a compound carries its elements' errors in proportion.", "A label such as Ra1 counts that element's sites, in the structure's order.", "The formation energy is relative to bcc Ra, hcp Sc (ferromagnetic in r²SCAN, unlike the real metal; the moments lower that metal by about 40 meV per Sc atom), O₂ molecules and F₂ molecules.", "Nearly all the compounds of Ra from which the hull is built are copies of like elements' compounds, so a missing competing phase is likelier than usual.", "Radium has no stable isotope, so this crystal is radioactive.", "The gap in r²SCAN is typically 20 to 30% too narrow, by our tests."], "values": {"formation_energy_eV_per_atom": -3.431, "energy_above_hull_meV_per_atom": 0, "cohesive_energy_eV_per_atom": 5.77, "band_gap_eV": 4.07, "gap_is_direct": false, "least_direct_gap_eV": 4.23, "density_g_per_cm3": 7.57, "volume_Å3_per_atom": 17.67, "magnetic_order": "none", "formation_energy_with_spin_orbit_eV_per_atom": -3.431, "band_gap_with_spin_orbit_eV": 4.08, "least_direct_gap_with_spin_orbit_eV": 4.17, "dimensions_of_bonding": 3, "is_polar": true, "nearest_neighbours_Å": {"Sc–O": 2.01, "Sc–F": 2.44, "Ra–O": 2.78, "Ra–F": 2.8}, "neighbours": {"Ra1": "1 F at 2.80 Å and 8 O (4 at 2.93 and 4 at 2.98 Å)", "Ra2": "5 O (4 at 2.78 and 1 at 2.92 Å) and 4 F at 2.99 Å", "Sc": "5 O (1 at 2.01 and 4 at 2.12 Å) and 1 F at 2.44 Å [ScO₅F octahedron, uneven bonds, angles 83 to 97°]", "O1": "1 Sc at 2.01 Å and 5 Ra (1 at 2.92 and 4 at 2.98 Å)", "O2": "2 Sc at 2.12 Å (166° apart) and 4 Ra (2 at 2.78 and 2 at 2.93 Å)", "F": "1 Sc at 2.44 Å and 5 Ra (1 at 2.80 and 4 at 2.99 Å)"}, "shortest_distances_of_other_pairs_Å": {"Ra–Sc": 3.46, "Ra–Ra": 3.86}, "lowest_mixture_of_other_formulas": [{"formula": "Ra3Sc2O5F2", "space_group": "I4/mmm", "share_of_atoms": 0.857, "formation_energy_eV_per_atom": -3.563, "structure_is_by_analogy": true}, {"formula": "RaO", "space_group": "Fm-3m", "share_of_atoms": 0.143, "formation_energy_eV_per_atom": -2.527, "structure_is_by_analogy": true}], "energy_above_that_mixture_meV_per_atom": -16}, "structure": {"cell": {"a": 4.2, "c": 14.019}, "sites": [["Ra", "2a", 0, 0, 0], ["Ra", "2a", 0, 0, 0.2754], ["Sc", "2a", 0, 0, 0.6268], ["O", "2a", 0, 0, 0.4834], ["O", "4b", 0, 0.5, 0.1454], ["F", "2a", 0, 0, 0.8005]], "relaxed_in": "r²SCAN", "before_relaxation": {"source": "a calculated one, made by putting other elements into a structure from the Materials Project or the Crystallography Open Database, with its cell estimated from like compounds, by learned potentials and a fit to DFT's volumes", "space_group": "I4mm", "cell": {"a": 4.249, "c": 13.998}, "sites": [["Ra", "2a", 0, 0, 0], ["Ra", "2a", 0, 0, 0.2782], ["Sc", "2a", 0, 0, 0.6269], ["O", "2a", 0, 0, 0.4833], ["O", "4b", 0, 0.5, 0.1452], ["F", "2a", 0, 0, 0.8005]]}}, "notes_on_the_results": {"notes": ["Through its 8 O and 1 F, Ra1 shares faces with 5 Ra and 4 Sc, edges with 4 Ra, and corners with 8 Ra and 1 Sc. Through its 5 O and 4 F, Ra2 shares faces with 5 Ra and 4 Sc, edges with 4 Ra, and corners with 8 Ra and 1 Sc. Through its 5 O and 1 F, Sc shares faces with 8 Ra, and corners with 2 Ra and 4 Sc (Sc–O–Sc 166°).", "Another structure of this formula, one built by analogy with a form of Ba₂ScO₃F, in space group P4/nmm, lies 5 meV per atom below the crystal, which counts as a tie, and has nearly the same volume.", "The relaxed crystal is itself among the listed phases, one built by analogy with a form of Ba₂ScO₃F.", "No moments survive from a start with parallel spins.", "The band gap is indirect, from the zone-boundary point k = (0.5, 0.5, 0) to the zone-boundary point k = (0, 0, 1). The least direct gap lies at the zone-boundary point k = (0, 0, 1). Here k is in the reciprocal axes of the conventional cell."]}, "run_times": {"relaxation_and_ground_state": ["r²SCAN single point, 3 runs (7 atoms): from 9 s (75 k-points) to 18 s (64 k-points, spin-polarised) on 4 vCPUs (Intel Xeon), summing to 41 s.", "r²SCAN relaxation (7 atoms, 64 k-points, 8 steps): 49 s on 4 vCPUs (Intel Xeon).", "r²SCAN single point with band energies, 2 runs (7 atoms, 72 k-points): 9 s (bands at 10 k-points) and 11 s (bands at 54 k-points) on 4 vCPUs (Intel Xeon).", "r²SCAN+SOC single point with band energies (7 atoms, 75 k-points, bands at 9 k-points): 44 s on 4 vCPUs (Intel Xeon).", "Together these used 10 vCPU-minutes."]}}